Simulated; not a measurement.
{"formula": "La2O2(CN2)", "space_group": "P-3m1", "property": "infrared spectrum", "method": {"name": "r²SCAN, from the harmonic vibrations at Γ and the Born charges", "program": "dft", "known_error": "In our tests of r²SCAN on 200 measured infrared and Raman lines of 41 crystals, half of the frequencies were within 1.6% and nine in ten within 7%, soft ones worst, but no intensity was compared with a measurement."}, "notes": ["By symmetry, the optical modes are 3A1g + 3Eg, seen in Raman spectra alone; and 3A2u + 3Eu, seen in infrared spectra alone.", "Only a few kinds of bond are examined in naming a mode's motion, so it may also stretch others.", "The lines are at their harmonic, transverse frequencies. Stability away from Γ wasn't calculated. Intensities are areas, averaged over directions and for a mole of the formula as it's written. A relative one has the largest as 100, and is null where symmetry forbids the line. Brackets give the direction of the field that is absorbed. Only the main shares of the kinetic energy are given.", "The remaining notes are on the crystal's structure and ground state.", "The gap in r²SCAN is typically 20 to 30% too narrow, by our tests."], "structure": {"cell": {"a": 3.999, "c": 8.404}, "sites": [["La", "2d", "1/3", "2/3", 0.3173], ["C", "1a", 0, 0, 0], ["O", "2d", "1/3", "2/3", 0.6034], ["N", "2c", 0, 0, 0.1462]], "relaxed_in": "r²SCAN", "starting_structure": "a calculated one, made by putting other elements into a structure from the Materials Project or the Crystallography Open Database and relaxing it with the learned potential PET-OMat"}, "values": {"infrared_active_lines": 6, "strongest_line_cm-1": 2095, "its_intensity_km_per_mol": 4316, "total_intensity_km_per_mol": 8687, "highest_polar_longitudinal_frequency_cm-1": 2190, "lines": [{"frequency_cm-1": 89, "symmetry": "Eg", "relative_intensity": null, "raman_active": true, "kinetic_energy": "La 89%"}, {"frequency_cm-1": 187, "symmetry": "Eu (⊥ c)", "relative_intensity": 20, "raman_active": false, "kinetic_energy": "N 57%, C 27%", "motion": "shifts CN₂ groups"}, {"frequency_cm-1": 196, "symmetry": "A1g", "relative_intensity": null, "raman_active": true, "kinetic_energy": "La 97%"}, {"frequency_cm-1": 204, "symmetry": "Eg", "relative_intensity": null, "raman_active": true, "kinetic_energy": "N 88%", "motion": "turns CN₂ groups"}, {"frequency_cm-1": 215, "symmetry": "A2u (∥ c)", "relative_intensity": 15, "raman_active": false, "kinetic_energy": "N 58%, C 22%, La 16%", "motion": "shifts CN₂ groups"}, {"frequency_cm-1": 319, "symmetry": "Eu (⊥ c)", "relative_intensity": 41, "raman_active": false, "kinetic_energy": "O 90%", "motion": "stretches La–O"}, {"frequency_cm-1": 374, "symmetry": "Eg", "relative_intensity": null, "raman_active": true, "kinetic_energy": "O 96%", "motion": "stretches La–O"}, {"frequency_cm-1": 393, "symmetry": "A1g", "relative_intensity": null, "raman_active": true, "kinetic_energy": "O 97%", "motion": "stretches La–O"}, {"frequency_cm-1": 420, "symmetry": "A2u (∥ c)", "relative_intensity": 23, "raman_active": false, "kinetic_energy": "O 87%", "motion": "stretches La–O"}, {"frequency_cm-1": 649, "symmetry": "Eu (⊥ c)", "relative_intensity": 2, "raman_active": false, "kinetic_energy": "C 68%, N 32%", "motion": "bends CN₂ groups"}, {"frequency_cm-1": 1310, "symmetry": "A1g", "relative_intensity": null, "raman_active": true, "kinetic_energy": "N 100%", "motion": "stretches C–N symmetrically"}, {"frequency_cm-1": 2095, "symmetry": "A2u (∥ c)", "relative_intensity": 100, "raman_active": false, "kinetic_energy": "C 70%, N 29%", "motion": "stretches C–N antisymmetrically"}]}, "ground_state": {"method": "r²SCAN", "program": "dft", "energy_above_hull_meV_per_atom": 0, "magnetic_order": "none"}, "notes_on_the_results": {"notes": ["The Born charges, as means over directions and each element's atoms, are 4.12 for La, 1.64 for C, −2.76 for O and −2.18 for N. A line's dipole needn't follow from the mean Born charges, since their principal values run from −0.26 to 5.45 for C and from −4.10 to −1.22 for N."]}, "run_times": {"this_property": ["r²SCAN DFPT Γ-point phonons, permittivity and Born charges with their ground state (7 atoms, 108 k-points, further k-points of its own for the field's response): 12 s on 16 vCPUs (AMD EPYC)."]}}